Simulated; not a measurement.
{"formula": "FrLuMnSe3", "space_group": "Cmcm", "property": "band gap", "method": {"name": "HSE06, without phonons or spin–orbit coupling, but for the values that name the coupling", "program": "dft", "known_error": "In our tests on eight chalcogenides of divalent manganese, HSE06 missed the measured gap by 0.3 eV on average, and was about 1 eV too narrow in the one oxide."}, "notes": ["Whether the gap is direct is judged in the zone of the magnetic cell, which is twice as large as the crystal's primitive cell and folds its bands.", "Excitations within a partly filled d shell can absorb light far below this gap.", "That is with the moments along c, and is only an estimate, since a magnet's band edges may be other states in the two methods.", "The remaining notes are on the crystal's structure and ground state.", "Nearly all the compounds of Fr from which the hull is built are copies of like elements' compounds, so a missing competing phase is likelier than usual.", "r²SCAN+rVV10 can choose the wrong magnetic order, or give one to a crystal that really has none."], "values": {"band_gap_eV": 3.06, "gap_type": "indirect", "least_direct_gap_eV": 3.1, "band_gap_with_spin_orbit_eV": 2.99}, "structure": {"cell": {"a": 4.109, "b": 16.135, "c": 10.84}, "sites": [["Fr", "4c", 0, 0.2598, 0.25], ["Lu", "4a", 0, 0, 0], ["Mn", "4c", 0, 0.5407, 0.25], ["Se", "4c", 0, 0.9487, 0.25], ["Se", "8f", 0, 0.3847, 0.5503]], "relaxed_in": "r²SCAN+rVV10", "starting_structure": "a guess, made by putting other elements into another crystal's structure, with its cell estimated from like compounds, by learned potentials and a fit to DFT's volumes"}, "ground_state": {"method": "r²SCAN+rVV10", "program": "dft", "energy_above_hull_meV_per_atom": 0, "band_gap_eV": 2.19, "band_gap_with_spin_orbit_eV": 2.12, "magnetic_order": "antiferromagnetic"}, "notes_on_the_results": {"notes": ["The gap with spin–orbit coupling is HSE06's, less the 0.07 eV that the coupling takes from the gap in r²SCAN+rVV10 on this structure."]}, "run_times": {"this_property": ["HSE06 single point with band energies (24 atoms, 6 k-points, bands at 3 k-points, spin-polarised): 43 s on 32 vCPUs (Intel Xeon)."]}}